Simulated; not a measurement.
{"formula": "La7Zn3N2", "space_group": "Cmmm", "property": "orbital make-up of the electronic states", "method": {"name": "r²SCAN, with Löwdin's projections of the states", "program": "our DFT code", "known_error": "In our tests on 61 crystals, our DFT code and VASP agreed within 0.05 eV on a centre and 1 point on a share nine times in ten, but another choice of orbitals often changes a share by 10 to 60% of itself, and typically moves a centre by 0.1 eV, or by 0.3 for an early metal's d and 0.7 for a metal's p."}, "notes": ["Our DFT code projects the states on free atoms' orbitals, made orthogonal by Löwdin's method, and our own script averages over energy, so counts and shares are approximate.", "A shell's centre is the mean energy of the middle 80% of its filled states, over all its element's atoms, and its marks are the means around their 10% and 90% points. Its count includes its share of the bonds, so a formally empty shell has one too.", "What a shell has below the lowest energy that is counted, as in the 2s bands of N, O and F, is left out, so its count can be short.", "In our tests against measurement (in arXiv:1505.05245 and arXiv:2007.11150), r²SCAN put the d states of Zn and Cd 1.6 to 3.2 eV too high.", "Energies are from the Fermi level, and states are counted down to −12 eV, or −17 for Zn 3d. A shell may have gaps between its marks, so its centre is a mean and needn't be a level. Weight in a distant band can pull a mark far out, and the centre too.", "Densities of states are of both spins, and are converged to about 5%, except beside narrow peaks and in dips. Those at the Fermi level are averaged over about 0.1 eV, so beside a steep edge they take in its tail.", "The rest of the states lies in shells that aren't named, such as most elements' outer s, or in no orbital, as between the atoms. Most metals' empty p shells aren't projected on, so their neighbours' counts and shares take in part of that weight.", "The d shell of La is wide enough to take in part of the neighbours' states, so its weight in the filled states and at the Fermi level can be too high.", "The f shell of La is empty in the free atom, so its count is mixed in from other states, and its weight in the filled states and at the Fermi level depends much on the projection."], "values": {"filled_shells": {"La 5d": {"electrons_per_atom": 2.2, "centre_eV": -1.47, "lower_mark_eV": -4.0, "upper_mark_eV": -0.2}, "La 4f": {"electrons_per_atom": 0.2, "centre_eV": -1.7, "lower_mark_eV": -3.7, "upper_mark_eV": -0.2}, "Zn 3d": {"electrons_per_atom": 10.0, "centre_eV": -6.75, "lower_mark_eV": -6.9, "upper_mark_eV": -6.5}, "N 2p": {"electrons_per_atom": 3.9, "centre_eV": -3.16, "lower_mark_eV": -4.1, "upper_mark_eV": -2.1}}, "states_at_the_fermi_level_per_eV_per_atom": 0.65, "mean_states_per_eV_per_atom_in_ranges_from_the_fermi_level": {"−1.5 to 0 eV": 0.8, "−0.3 to 0 eV": 0.76, "0 to 0.3 eV": 0.62, "0 to 1.5 eV": 0.93}, "shares_at_the_fermi_level_percent": {"La 5d": 75, "La 4f": 7, "N 2p": 1, "the rest": 17}, "states_at_the_fermi_level_per_eV_per_atom_of_its_element": {"La 5d": 0.83, "La 4f": 0.08, "Zn 3d": 0.011, "N 2p": 0.041}}, "structure": {"cell": {"a": 5.087, "b": 24.334, "c": 5.035}, "sites": [["La", "2a", 0, 0, 0], ["La", "4i", 0, 0.2071, 0], ["La", "4i", 0, 0.3998, 0], ["La", "4j", 0, 0.1053, 0.5], ["Zn", "2c", 0.5, 0, 0.5], ["Zn", "4j", 0, 0.2992, 0.5], ["N", "4i", 0, 0.106, 0]], "relaxed_in": "r²SCAN", "starting_structure": "a calculated one from the Alexandria database"}, "ground_state": {"method": "r²SCAN", "program": "our DFT code", "energy_above_hull_meV_per_atom": 75, "magnetic_order": "none"}, "notes_on_the_results": {"notes": ["Within 1.5 eV of the Fermi level the density of states, per eV and atom and averaged over about 0.1 eV, is highest (1.68) at the upper end of that range. Within 1.5 eV of the Fermi level it is lowest (0.30) at the lower end of that range."]}, "run_times": {"this_property": ["Our DFT code, r²SCAN single point with density of states (12 atoms, 7×7×7 k-mesh, 13×13×13 k-mesh for the density of states): 79 s on 16 vCPUs (AMD EPYC)."]}}